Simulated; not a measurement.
{"formula": "Sr2CoO2Cl2", "space_group": "I4/mmm", "property": "phonon spectrum", "method": {"name": "harmonic phonons by finite displacements in r²SCAN+U", "program": "The DFT code for the forces and phonopy 4.13 for the interpolation, with our own scripts for the force constants and sums", "known_error": "In our tests of r²SCAN on magnetic insulators, mostly with a U, the highest optical frequency at Γ, without any longitudinal shift, was typically 1% from the measured one and at worst 35% (17 crystals), and the entropy, which lacks the spins' part, up to 22% too low (4)."}, "notes": ["The force constants are from frozen waves at 8 distinct wavevectors, on a superlattice that is at least 11 Å across.", "Its magnetic state has less symmetry than its space group, as has any distortion that comes with it, which can split modes, and where it makes two kinds of one named point, the softer is listed.", "The LO–TO splitting is from Born charges and ε∞ found by perturbation theory with PBEsol+U, on the crystal as relaxed in PBEsol+U, with a U of 3.32 eV on Co, so the longitudinal modes and the highest frequency are less sure than the rest.", "The optical frequencies at Γ are without the shift of the longitudinal modes.", "The sums over the modes are given whether or not the crystal survives to each temperature, and leave out anharmonicity, thermal expansion and the spins' part.", "An instability between the calculated wavevectors could be missed, as could a weak one to a uniform strain.", "The Debye temperature is that of a Debye spectrum with the same mean frequency, and can lie far from the usual one, which rests on the sound waves.", "The dispersion's lines are in the reciprocal axes of the conventional cell, and run from Γ up to the wave that doubles the primitive cell. A point with * is interpolated, which is least sure for the lowest branches, and can make a real mode imaginary. At ζ = 0 the longitudinal modes have their shift for that direction. The moments make some equivalent directions unlike. Each line is only one of those, and its indices don't say which.", "Wavevectors q are in the reciprocal axes of the conventional cell.", "The remaining notes are on the crystal's structure and ground state.", "In our tests on oxides, the gap in r²SCAN with a U missed measured ones by 0.5 eV on average, and was about as often too wide as too narrow.", "r²SCAN+U can choose the wrong magnetic order, or give one to a crystal that really has none."], "values": {"has_imaginary_modes": false, "highest_frequency_cm-1": 619, "optical_frequencies_at_gamma_cm-1": [92, 92, 135, 140, 144, 144, 168, 170, 170, 171, 171, 217, 248, 291, 291, 361, 515, 515], "highest_longitudinal_frequency_at_gamma_cm-1": 559, "frequencies_at_zone_boundary_cm-1": {"q = (0, 0, 1)": [43, 43, 63, 77, 77, 137, 142, 148, 148, 164, 164, 175, 175, 201, 231, 248, 291, 291, 417, 515, 515], "q = (1/2, 0, 1/2)": [85, 101, 107, 114, 128, 133, 143, 146, 148, 163, 165, 183, 188, 195, 254, 280, 284, 327, 395, 497, 553], "q = (1/2, 1/2, 0)": [103, 107, 112, 123, 124, 151, 153, 156, 156, 160, 168, 171, 175, 184, 241, 242, 280, 280, 358, 455, 619]}, "dispersion_cm-1": {"(ζ, 0, 0)": {"ζ = 0": [0, 0, 0, 92, 92, 135, 140, 144, 148, 168, 170, 170, 171, 192, 217, 248, 291, 361, 381, 515, 559], "ζ = 1/4*": [52, 74, 95, 99, 106, 135, 148, 148, 160, 162, 167, 174, 175, 198, 225, 250, 307, 333, 388, 507, 559], "ζ = 1/2*": [84, 101, 107, 114, 124, 139, 143, 146, 148, 157, 167, 183, 190, 194, 254, 279, 285, 327, 395, 497, 553], "ζ = 3/4*": [52, 85, 91, 107, 110, 133, 144, 147, 149, 161, 165, 174, 191, 201, 216, 249, 307, 356, 373, 507, 544], "ζ = 1": [43, 43, 63, 77, 77, 137, 142, 148, 148, 164, 164, 175, 175, 201, 231, 248, 291, 291, 417, 515, 515]}, "(ζ, ζ, 0)": {"ζ = 0": [0, 0, 0, 92, 92, 135, 140, 144, 148, 168, 170, 170, 171, 192, 217, 248, 291, 361, 381, 515, 559], "ζ = 1/8*": [37, 40, 86, 93, 98, 138, 147, 148, 151, 165, 171, 176, 182, 188, 213, 247, 286, 346, 395, 494, 574], "ζ = 1/4*": [71, 76, 104, 110, 138, 139, 148, 151, 151, 158, 166, 172, 195, 204, 231, 245, 272, 309, 423, 441, 601], "ζ = 3/8*": [94, 102, 115, 120, 131, 133, 154, 155, 155, 165, 167, 174, 181, 197, 242, 265, 266, 270, 383, 447, 616], "ζ = 1/2": [103, 107, 112, 123, 124, 151, 153, 156, 156, 160, 168, 171, 175, 184, 241, 242, 280, 280, 358, 455, 619]}, "(0, 0, ζ)": {"ζ = 0": [0, 0, 0, 92, 92, 139, 144, 144, 168, 170, 170, 171, 171, 205, 217, 248, 291, 291, 409, 515, 515], "ζ = 1/4*": [14, 14, 22, 90, 90, 138, 144, 144, 165, 168, 168, 172, 172, 204, 220, 248, 291, 291, 410, 515, 515], "ζ = 1/2*": [27, 27, 42, 86, 86, 138, 146, 146, 156, 166, 166, 174, 174, 202, 225, 248, 291, 291, 413, 515, 515], "ζ = 3/4*": [38, 38, 57, 80, 80, 137, 147, 147, 147, 165, 165, 175, 175, 201, 229, 248, 291, 291, 416, 515, 515], "ζ = 1": [43, 43, 63, 77, 77, 137, 142, 148, 148, 164, 164, 175, 175, 201, 231, 248, 291, 291, 417, 515, 515]}}, "density_of_states": {"bin_width_cm-1": 40, "percent_of_modes": [0, 4, 16, 24, 19, 5, 10, 5, 2, 3, 3, 2, 2, 1, 2, 2]}, "mean_frequency_cm-1": 214, "mean_frequency_by_element_cm-1": {"Sr": 131, "Co": 203, "O": 362, "Cl": 156}, "debye_temperature_of_the_mean_frequency_K": 411, "widest_gap_cm-1": 0, "zero_point_energy_meV_per_atom": 39.9, "vibrational_free_energy_meV_per_atom": {"50 K": 40, "100 K": 37, "200 K": 21, "298 K": -5, "600 K": -125, "1000 K": -343}, "vibrational_entropy_J_per_K_mol_atoms": {"50 K": 2.3, "100 K": 8.9, "200 K": 20.8, "298 K": 29.3, "600 K": 45.8, "1000 K": 58.3}, "isochoric_heat_capacity_J_per_K_mol_atoms": {"50 K": 5.6, "100 K": 13.6, "200 K": 20.1, "298 K": 22.4, "600 K": 24.2, "1000 K": 24.7}, "isochoric_specific_heat_at_298_K_J_per_g_K": 0.465, "mean_on_site_force_constant_N_per_m": {"Sr": 101, "Co": 171, "O": 141, "Cl": 54}, "rms_displacement_along_one_axis_at_298_K_Å": {"Sr": 0.089, "Co": 0.081, "O": 0.091, "Cl": 0.107}, "rms_displacement_along_one_axis_at_0_K_Å": {"Sr": 0.041, "Co": 0.042, "O": 0.059, "Cl": 0.057}, "rms_displacement_by_axis_at_298_K_Å": {"Sr": {"c": 0.094, "perpendicular to c": 0.086}, "Co": {"c": 0.103, "perpendicular to c": 0.068}, "O": {"c": 0.111, "perpendicular to c": 0.08}, "Cl": {"c": 0.105, "perpendicular to c": 0.107}}}, "structure": {"cell": {"a": 4.057, "c": 15.214}, "sites": [["Sr", "4e", 0, 0, 0.3927], ["Co", "2a", 0, 0, 0], ["O", "4c", 0, 0.5, 0], ["Cl", "4e", 0, 0, 0.1799]], "relaxed_in": "r²SCAN+U (U = 2.3 eV on Co)", "starting_structure": "a calculated one from the Materials Project"}, "ground_state": {"method": "r²SCAN+U", "program": "dft", "energy_above_hull_meV_per_atom": 0, "magnetic_order": "antiferromagnetic"}, "notes_on_the_results": {"notes": ["The zone's boundary is listed only where a wave doubles the cell. The softest mode there has 58% of its kinetic energy on Sr, 21% on Co and 11% on O, and moves the atoms mostly perpendicular to c.", "The spectrum has no gap wider than 6 cm⁻¹.", "The forces are those of its calculated antiferromagnetic order at 0 K."]}, "run_times": {"this_property": ["r²SCAN+U single point (14 atoms, 96 k-points, spin-polarised): 24 s on 4 vCPUs (AMD EPYC).", "r²SCAN+U single point, 51 runs (spin-polarised): from 18 s (14 atoms, 96 k-points) to 2.2 min (28 atoms, 48 k-points) on 16 vCPUs (AMD EPYC), summing to 49 min.", "PBEsol+U single point, 5 runs (14 atoms, spin-polarised): from 6 s (24 k-points, light settings) to 21 s (160 k-points) on 4 vCPUs (AMD EPYC), summing to 54 s.", "PBEsol+U search for the lowest filling of the orbitals, 2 runs (14 atoms, 15 k-points, spin-polarised, light settings): 5 to 34 s each on 4 vCPUs (AMD EPYC).", "PBEsol+U relaxation (14 atoms, 36 k-points, spin-polarised, 6 steps): 18 s on 4 vCPUs (AMD EPYC).", "PBEsol+U single point with band energies, 2 runs (14 atoms, 160 k-points, spin-polarised): 12 s (bands at 63 k-points) and 14 s (bands at 42 k-points) on 16 vCPUs (AMD EPYC).", "PBEsol+U single point with band energies (14 atoms, 160 k-points, bands at 17 k-points, spin-polarised): 23 s on 4 vCPUs (AMD EPYC).", "PBEsol+U DFPT permittivity and Born charges with their ground state (14 atoms, 75 k-points, further k-points of its own for the field's response, spin-polarised): 51 s on 16 vCPUs (AMD EPYC).", "phonopy, phonon spectrum and thermal properties from given force constants (7 atoms): 2 s on 4 vCPUs (Intel Xeon).", "phonopy, phonon density of states from given force constants (7 atoms): 1 s on 4 vCPUs (Intel Xeon).", "phonopy, phonon dispersion from given force constants (7 atoms): 1 s on 4 vCPUs (Intel Xeon).", "Together these used 14 vCPU-hours."]}}